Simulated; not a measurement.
{"formula": "Sc5Pt9Si7", "space_group": "P-6", "property": "Bader charges", "method": {"name": "r²SCAN, with Bader's analysis of the density", "program": "our DFT code", "known_error": "In our tests on over 100 crystals, our DFT code's and VASP's mean charges of an element differed by 0.01 e in the median, and by about 0.3 e at most, in perchlorates, where our DFT code's match a calculation with all the electrons."}, "notes": ["Sites are numbered by element in the order of the structure's list, and are given only where an element's atoms differ by 0.05 e or more.", "A Bader charge is not an oxidation state: in a salt it's usually smaller, and in an alloy it also counts how the atoms share the space.", "Our own script averages the atoms' charges, and gives any maximum of the density on a bond between two like atoms of a non-metal or metalloid to those atoms.", "Electrons between the atoms, as in an electride, count as an atom's unless the density has a maximum there.", "The values leave out spin–orbit coupling."], "structure": {"cell": {"a": 9.96, "c": 3.898}, "sites": [["Sc", "1a", 0, 0, 0], ["Sc", "1d", "1/3", "2/3", 0.5], ["Sc", "3j", 0.4366, 0.2082, 0], ["Pt", "3j", 0.1168, 0.7309, 0], ["Pt", "3k", 0.0171, 0.2497, 0.5], ["Pt", "3k", 0.505, 0.4564, 0.5], ["Si", "1f", "2/3", "1/3", 0.5], ["Si", "3j", 0.0932, 0.4772, 0], ["Si", "3k", 0.2387, 0.221, 0.5]], "relaxed_in": "r²SCAN", "starting_structure": "a calculated one from the Materials Project"}, "values": {"mean_charges_e": {"Sc": 1.65, "Pt": -1.52, "Si": 0.77}, "charges_of_unlike_sites_e": {"Sc1": 1.72, "Sc2": 1.65, "Sc3": 1.63, "Pt1": -1.51, "Pt2": -1.57, "Pt3": -1.48, "Si1": -0.26, "Si2": 0.82, "Si3": 1.07}, "mean_basin_volumes_Å3": {"Sc": 10.6, "Pt": 22.1, "Si": 11.9}}, "ground_state": {"method": "r²SCAN", "program": "our DFT code", "energy_above_hull_meV_per_atom": 0, "magnetic_order": "none"}, "run_times": {"this_property": ["Our DFT code, r²SCAN single point with Bader charges (21 atoms, 325 k-points): 31 s on 16 vCPUs (AMD EPYC)."]}}